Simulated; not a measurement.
{"formula": "Ca2Ga2Si", "space_group": "C2/m", "property": "Bader charges", "method": {"name": "r²SCAN, with Bader's analysis of the density", "program": "our DFT code", "known_error": "In our tests on over 100 crystals, our DFT code's and VASP's mean charges of an element differed by 0.01 e in the median, and by about 0.3 e at most, in perchlorates, where our DFT code's match a calculation with all the electrons."}, "notes": ["Sites are numbered by element in the order of the structure's list, and are given only where an element's atoms differ by 0.05 e or more.", "A Bader charge is not an oxidation state: in a salt it's usually smaller, and in an alloy it also counts how the atoms share the space.", "Our own script averages the atoms' charges, and gives any maximum of the density on a bond between two like atoms of a non-metal or metalloid to those atoms.", "Electrons between the atoms, as in an electride, count as an atom's unless the density has a maximum there."], "structure": {"cell": {"a": 11.385, "b": 4.072, "c": 10.979, "beta": 114.23}, "sites": [["Ca", "4i", 0.1036, 0, 0.3987], ["Ca", "4i", 0.2901, 0, 0.8528], ["Ga", "4i", 0.033, 0, 0.9102], ["Ga", "4i", 0.3806, 0, 0.3868], ["Si", "4i", 0.4308, 0, 0.1871]], "relaxed_in": "r²SCAN", "starting_structure": "a calculated one from the Alexandria database"}, "values": {"mean_charges_e": {"Ca": 1.36, "Ga": -0.84, "Si": -1.05}, "charges_of_unlike_sites_e": {"Ga1": -0.54, "Ga2": -1.13}, "mean_basin_volumes_Å3": {"Ca": 15.1, "Ga": 28.8, "Si": 28.2}}, "ground_state": {"method": "r²SCAN", "program": "our DFT code", "energy_above_hull_meV_per_atom": 53, "magnetic_order": "none"}, "run_times": {"this_property": ["Our DFT code, r²SCAN single point with Bader charges (10 atoms, 384 k-points): 10 s on 16 vCPUs (AMD EPYC)."]}}